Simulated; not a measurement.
{"molecule": "IrCp(vtms)", "what": "How (cyclopentadienyl)(vinyltrimethylsilane)iridium ionises, takes up an electron and breaks into ions, in the gas", "formula": "C10H17IrSi", "ligands": {"Cp": "cyclopentadienyl", "vtms": "vinyltrimethylsilane"}, "about": "Each species is calculated as one molecule in vacuum, in its lowest form found. Molecules are chosen to fill series, and some have never been made.", "note": "IrCp(vtms) has 1 further Ir–C contact at a bonding distance (2.43 Å) and 1 further Ir–H contact at a bonding distance (1.83 Å).", "series": ["The ions of MCp(vtms), in the gas", "The ions of IrCpL (L neutral), in the gas", "Ions by the loss of Cp from MCp(vtms), in the gas", "Ions by the loss of Cp from IrCpL (L neutral), in the gas", "Ions by the loss of vtms from MCp(vtms), in the gas", "Ions by the loss of L from IrCpL (L neutral), in the gas"], "method": {"program": "PySCF 2.15.1, with density fitting. Our own code converges most of its orbitals, by direct minimisation, moves the atoms, and does some of its sums in a faster order.", "structures": "Relaxed in ωB97X-D3(BJ) and def2-TZVP (def2-SVP on C and H past 12 atoms), with core potentials beyond Kr, and with diffuse s and p functions for an anion. Differences of its forces gave the harmonic vibrations. Hirshfeld's charges and spins rest on spherical, spin-restricted Hartree–Fock atoms in their ground configurations, with fractional fillings.", "search": "A neutral's shapes, conformers and spins were searched with the learned potential OrbMol-v2, and then with DFT. Each ion was relaxed in its likely spins, first in def2-SVP, from the neutral's structure, from forms that the potential proposed and, with up to 8 atoms, from stretched and bent ones. It's the lowest form that any start reached, even if its bonds changed. Other isomers weren't searched for, and may lie lower.", "energies": "Differences of single points on those structures, with all electrons and scalar relativity (X2C), in x2c-TZVPPall with diffuse s, p and d functions (on H, x2c-TZVPall with a diffuse s). Each electronic state is the lowest found in ωB97X-D3(BJ), and the other methods start from it. Open shells are unrestricted, and so is a singlet where that was found to lower it. The main method is ωB97M-V, whose VV10 term is added after convergence, and B2GP-PLYP is a double hybrid. Each species has the spin that is lowest in ωB97M-V, unless all three other functionals put another lower. PBE0, and r²SCAN more so, tend to spread a hole or an extra electron too widely, which makes such ions too stable. An anion counts only if it holds its electron, in ωB97M-V and at its own structure, since the energy of one that doesn't depends on the basis.", "shared_terms": "Every method's value includes the same spin–orbit shift, from two-component X2C with Boettger's screening, in a split-valence basis, with 30% exact and 70% non-collinear Slater exchange, whose spin part is scaled where a transition metal's spin would otherwise change. In tests that scaling itself lowered a state by up to 0.14 eV (2% of an ionisation energy), and which states had it isn't recorded. The shift can also miss much of a degenerate level's lowering, which matters most in small radicals of heavy metals. Adiabatic values and thresholds are for 0 K, with the same unscaled zero-point energies. Vertical ones have none. An affinity is positive where the anion lies below the neutral.", "neutrals_whose_search_was_refined_in_PBE0-D3(BJ)_in_dft": ["IrCp(vtms)", "Cp", "IrCp", "SiMe3(vinyl)"]}, "checks_against_measurements": ["On 24 measured vertical ionisation energies of transition metals' compounds (d⁰ and d¹⁰ halides and oxides, metallocenes and two carbonyls), ωB97M-V is off by a mean of 0.22 eV (2.3%), which passes the limit of 5% that was set beforehand, as do its trends. It had no case like this one, so this counts as unchecked.", "On 23 measured adiabatic ionisation energies of transition metals' compounds (small oxides, carbonyls, Cp compounds and three monofluorides), ωB97M-V is off by a mean of 0.22 eV (2.9%), which passes the limit of 5% that was set beforehand, as do its trends. It had no case like this one, so this counts as unchecked.", "On 36 measured adiabatic electron affinities of transition metals' compounds (mostly oxides and carbonyls, with only two halides), ωB97M-V is off by a mean of 0.20 eV (9.8%), which passes the limit of 12% that was set beforehand, as do its trends. It had no case like this one, so this counts as unchecked.", "On 14 measured vertical detachment energies (two thirds of them of metal halides' closed-shell anions), ωB97M-V is off by a mean of 0.13 eV (2.7%), but that is too few to judge. It gave no value for 1 more. Its mean signed error is -2.0%, and its largest is 0.22 eV. Its differences between related molecules are 17% off, and 5 of the 5 that are clearly not zero have the right sign. The other methods' mean errors are PBE0-D3(BJ) 11.1% on 14, r²SCAN-D4 15.0% on 14, B2GP-PLYP-D3(BJ) 5.4% on 14, CCSD(T) 1.2% on 14.", "On 16 measured thresholds of dissociative ionisation (of halomethanes, three hydrides and three carbonyls), ωB97M-V is off by a mean of 0.25 eV (2.1%), which passes the limit of 3% that was set beforehand, as do its trends. It had no case like this one, so this counts as unchecked.", "Vertical affinities and the other thresholds have no check of their own."], "check_of_the_search": "120 of these molecules, of up to 25 atoms, were drawn at random and calculated again from other starts, with twice the search. Of 63 main-group ones, 59 kept their ionisation energies and adiabatic affinity within 0.05 eV (about 0.5% of an ionisation energy), and in 1 a value changed by over 0.2 eV or only one search found the ion. Of 57 with a transition metal, 54 kept their ionisation energies and adiabatic affinity within 0.05 eV (about 0.5% of an ionisation energy), and in none a value changed by over 0.2 eV or only one search found the ion.", "check_in_a_second_code": "Psi4 1.11 repeated ωB97M-V's single points for 56 small molecules drawn at random, from its own first guess and with no search for the electronic state. Of 99 adiabatic ionisation energies and affinities, 88 agree within 0.02 eV (about 0.2% of an ionisation energy, or 1% of an affinity), and 9 differ by over 0.1 eV. In 8 of those Psi4's total energies are the higher, as they would be if it stopped in a higher state. The median difference is 0.3 meV. ", "ionisation": {"vertical_ionisation_energy": {"eV": {"ωB97M-V": 6.54, "PBE0-D3(BJ)": 6.44, "r²SCAN-D4": 6.38, "B2GP-PLYP-D3(BJ)": 6.55}, "agreement": "They agree on its sign, and span 0.17 eV (3% of ωB97M-V's).", "of_which_eV": {"spin–orbit": -0.04}}, "adiabatic_ionisation_energy": {"eV": {"ωB97M-V": 6.27, "PBE0-D3(BJ)": 6.21, "r²SCAN-D4": 6.19, "B2GP-PLYP-D3(BJ)": 6.32}, "agreement": "They agree on its sign, and span 0.13 eV (2% of ωB97M-V's).", "of_which_eV": {"zero-point": 0.02, "spin–orbit": -0.03}}, "the_ion's_relaxation_from_the_neutral's_structure_in_ωB97M-V_eV": -0.29, "the_orbital_that_is_emptied_in_ωB97M-V": {"percent_on": {"C 2p": 53, "Ir 5d": 39}, "rms_radius_Å": 2.1, "without_that_electron_it_is_a": "doublet"}}, "attachment": {"adiabatic_electron_affinity": {"the_ion_is": "rearranged", "eV": {"ωB97M-V": 0.89, "PBE0-D3(BJ)": 0.82, "r²SCAN-D4": 0.93, "B2GP-PLYP-D3(BJ)": 0.82}, "agreement": "They agree on its sign, and span 0.11 eV (12% of ωB97M-V's).", "of_which_eV": {"zero-point": 0.13, "spin–orbit": -0.04}}, "anion's_vertical_detachment_energy": {"the_ion_is": "rearranged", "eV": {"ωB97M-V": 1.36, "PBE0-D3(BJ)": 1.33, "r²SCAN-D4": 1.34, "B2GP-PLYP-D3(BJ)": 1.32}, "agreement": "They agree on its sign, and span 0.04 eV (3% of ωB97M-V's).", "of_which_eV": {"spin–orbit": -0.09}}, "the_extra_electron's_orbital_in_the_relaxed_anion_in_ωB97M-V": {"percent_on": {"Ir 5d": 56, "C 2p": 34}, "rms_radius_Å": 1.9, "without_that_electron_it_is_a": "singlet"}, "notes": ["At the neutral's structure, IrCp(vtms)⁻ isn't bound in these calculations, so no vertical affinity is given.", "IrCp(vtms)⁻ has 1 stretched or broken Ir–C bond (3.65 Å) and 1 stretched or broken Ir–H bond (3.20 Å).", "A spectrum is unlikely to show the adiabatic value, since that form is so unlike the neutral, and a barrier may lie between them."]}, "breaking": {"a_threshold_is": "The least energy that an electron has to bring, for two parts at rest in their lowest forms. An ion can appear later than that, since no barrier or rate of breaking is calculated, and attachment happens only at the molecule's resonances, which aren't calculated either. A negative threshold means that the step gives out energy. To break a bond into neutrals or an ion pair, an electron usually has to excite the molecule first, which can take several eV more than the energy given. Only the breaks that are listed were calculated, and another, such as one within a ligand or the loss of H2 or HX, may need less.", "breaks": [{"parts": [{"species": "Ir(vtms)", "name": "(vinyltrimethylsilane)iridium", "spins": {"Ir(vtms)": "doublet", "Ir(vtms)⁺": "singlet", "Ir(vtms)⁻": "singlet"}, "in_ωB97M-V_eV": {"adiabatic ionisation energy, to Ir(vtms)⁺ (rearranged)": 6.02, "adiabatic electron affinity": 0.75}, "notes": ["Ir(vtms)⁺ has 1 stretched or broken Si–C bond (3.12 Å), 1 new Ir–Si contact at a bonding distance (2.36 Å) and 1 new Ir–C contact at a bonding distance (1.97 Å).", "In the search's def2-SVP, the lowest form with the neutral's bonds is a triplet 1.2 eV higher, which may not be a minimum."]}, {"species": "Cp", "name": "cyclopentadienyl radical", "spins": {"Cp": "doublet", "Cp⁺": "triplet", "Cp⁻": "singlet"}, "in_ωB97M-V_eV": {"adiabatic ionisation energy": 8.32, "adiabatic electron affinity": 1.78}}], "thresholds": [{"bond dissociation energy at 0 K": "IrCp(vtms) → Ir(vtms) + Cp", "eV": {"ωB97M-V": 4.26, "PBE0-D3(BJ)": 4.28, "r²SCAN-D4": 4.15, "B2GP-PLYP-D3(BJ)": 4.46}, "agreement": "They agree on its sign, and span 0.31 eV (7% of ωB97M-V's).", "of_which_eV": {"zero-point": -0.2, "spin–orbit": -0.12}}, {"dissociative ionisation": "e⁻ + IrCp(vtms) → Ir(vtms)⁺ (rearranged) + Cp + 2 e⁻", "eV": {"ωB97M-V": 10.27, "PBE0-D3(BJ)": 10.1, "r²SCAN-D4": 9.84, "B2GP-PLYP-D3(BJ)": 10.19}, "agreement": "They agree on its sign, and span 0.43 eV (4% of ωB97M-V's).", "of_which_eV": {"zero-point": -0.18, "spin–orbit": 0.11}, "dissociation_energy_of_IrCp(vtms)⁺_into_these_in_ωB97M-V_eV": 4.0}, {"dissociative ionisation": "e⁻ + IrCp(vtms) → Ir(vtms) + Cp⁺ + 2 e⁻", "eV": {"ωB97M-V": 12.57, "PBE0-D3(BJ)": 12.52, "r²SCAN-D4": 12.35, "B2GP-PLYP-D3(BJ)": 12.65}, "agreement": "They agree on its sign, and span 0.30 eV (2% of ωB97M-V's).", "of_which_eV": {"zero-point": -0.12, "spin–orbit": -0.12}, "dissociation_energy_of_IrCp(vtms)⁺_into_these_in_ωB97M-V_eV": 6.3}, {"dissociative attachment": "e⁻ + IrCp(vtms) → Ir(vtms)⁻ + Cp", "eV": {"ωB97M-V": 3.51, "PBE0-D3(BJ)": 3.41, "r²SCAN-D4": 3.18, "B2GP-PLYP-D3(BJ)": 3.39}, "agreement": "They agree on its sign, and span 0.33 eV (9% of ωB97M-V's).", "of_which_eV": {"zero-point": -0.25, "spin–orbit": 0.03}, "dissociation_energy_of_IrCp(vtms)⁻_into_these_in_ωB97M-V_eV": 4.4}, {"dissociative attachment": "e⁻ + IrCp(vtms) → Ir(vtms) + Cp⁻", "eV": {"ωB97M-V": 2.47, "PBE0-D3(BJ)": 2.54, "r²SCAN-D4": 2.46, "B2GP-PLYP-D3(BJ)": 2.63}, "agreement": "They agree on its sign, and span 0.17 eV (7% of ωB97M-V's).", "of_which_eV": {"zero-point": -0.2, "spin–orbit": -0.12}, "dissociation_energy_of_IrCp(vtms)⁻_into_these_in_ωB97M-V_eV": 3.37}, {"ion pair": "e⁻ + IrCp(vtms) → Ir(vtms)⁺ (rearranged) + Cp⁻ + e⁻", "eV": {"ωB97M-V": 8.49, "PBE0-D3(BJ)": 8.37, "r²SCAN-D4": 8.15, "B2GP-PLYP-D3(BJ)": 8.36}, "agreement": "They agree on its sign, and span 0.34 eV (4% of ωB97M-V's).", "of_which_eV": {"zero-point": -0.18, "spin–orbit": 0.11}}]}, {"parts": [{"species": "IrCp", "name": "(cyclopentadienyl)iridium", "spins": {"IrCp": "triplet", "IrCp⁺": "doublet", "IrCp⁻": "quartet"}, "in_ωB97M-V_eV": {"adiabatic ionisation energy": 6.4, "adiabatic electron affinity": 1.08}}, {"species": "SiMe3(vinyl)", "name": "vinyltrimethylsilane", "spins": {"SiMe3(vinyl)": "singlet", "SiMe3(vinyl)⁺": "doublet"}, "in_ωB97M-V_eV": {"adiabatic ionisation energy": 9.09}, "notes": ["No form of SiMe3(vinyl)⁻ was found that holds its electron and lies less than 1 eV above SiMe3(vinyl), in ωB97X-D3(BJ) and without zero-point energy."]}], "thresholds": [{"bond dissociation energy at 0 K": "IrCp(vtms) → IrCp + SiMe3(vinyl)", "eV": {"ωB97M-V": 3.38, "PBE0-D3(BJ)": 3.55, "r²SCAN-D4": 3.47, "B2GP-PLYP-D3(BJ)": 3.75}, "agreement": "They agree on its sign, and span 0.37 eV (11% of ωB97M-V's).", "of_which_eV": {"zero-point": -0.12, "spin–orbit": -0.05}}, {"dissociative ionisation": "e⁻ + IrCp(vtms) → IrCp⁺ + SiMe3(vinyl) + 2 e⁻", "eV": {"ωB97M-V": 9.78, "PBE0-D3(BJ)": 9.99, "r²SCAN-D4": 10.06, "B2GP-PLYP-D3(BJ)": 10.1}, "agreement": "They agree on its sign, and span 0.32 eV (3% of ωB97M-V's).", "of_which_eV": {"zero-point": -0.11, "spin–orbit": -0.05}, "dissociation_energy_of_IrCp(vtms)⁺_into_these_in_ωB97M-V_eV": 3.51}, {"dissociative ionisation": "e⁻ + IrCp(vtms) → IrCp + SiMe3(vinyl)⁺ + 2 e⁻", "eV": {"ωB97M-V": 12.47, "PBE0-D3(BJ)": 12.45, "r²SCAN-D4": 12.24, "B2GP-PLYP-D3(BJ)": 12.9}, "agreement": "They agree on its sign, and span 0.66 eV (5% of ωB97M-V's).", "of_which_eV": {"zero-point": -0.2, "spin–orbit": -0.05}, "dissociation_energy_of_IrCp(vtms)⁺_into_these_in_ωB97M-V_eV": 6.2}, {"dissociative attachment": "e⁻ + IrCp(vtms) → IrCp⁻ + SiMe3(vinyl)", "eV": {"ωB97M-V": 2.3, "PBE0-D3(BJ)": 2.44, "r²SCAN-D4": 2.26, "B2GP-PLYP-D3(BJ)": 2.61}, "agreement": "They agree on its sign, and span 0.35 eV (15% of ωB97M-V's).", "of_which_eV": {"zero-point": -0.14, "spin–orbit": 0.02}, "dissociation_energy_of_IrCp(vtms)⁻_into_these_in_ωB97M-V_eV": 3.2}, {"ion pair": "e⁻ + IrCp(vtms) → IrCp⁻ + SiMe3(vinyl)⁺ + e⁻", "eV": {"ωB97M-V": 11.39, "PBE0-D3(BJ)": 11.34, "r²SCAN-D4": 11.03, "B2GP-PLYP-D3(BJ)": 11.76}, "agreement": "They agree on its sign, and span 0.73 eV (6% of ωB97M-V's).", "of_which_eV": {"zero-point": -0.22, "spin–orbit": 0.02}}]}], "notes": ["In ωB97M-V the lowest dissociative ionisation here is e⁻ + IrCp(vtms) → IrCp⁺ + SiMe3(vinyl) + 2 e⁻, at 9.78 eV. Another is lower in r²SCAN-D4.", "In ωB97M-V the lowest dissociative attachment here is e⁻ + IrCp(vtms) → IrCp⁻ + SiMe3(vinyl), at 2.30 eV. It's the lowest in the other methods too."]}, "structures": [{"species": "IrCp(vtms)", "spin": "singlet", "in_ωB97X-D3(BJ)": {"parts": [{"part": "Ir", "count": 1, "Hirshfeld_charge_e": 0.15}, {"part": "Cp", "count": 1, "distances_Å": {"Ir–C": [2.108, 2.213, 2.218, 2.255, 2.259]}, "Hirshfeld_charge_e": 0.01}, {"part": "vtms", "count": 1, "distances_Å": {"Ir–C": [2.088, 2.105]}, "Hirshfeld_charge_e": -0.16}], "angles_degrees": {"Cp–Ir–vtms": [142]}, "zero_point_energy_eV": 6.573, "atoms_Å": "Ir 0.000 0.000 0.000; C -0.354 -1.885 1.193; C -0.640 -0.751 1.987; C 0.562 0.062 2.031; C 1.619 -0.665 1.354; C 1.041 -1.833 0.803; H -1.055 -2.677 0.930; H -1.595 -0.510 2.453; H 0.687 0.984 2.600; H 2.658 -0.352 1.263; H 1.557 -2.581 0.202; C 0.477 1.885 -0.759; C -0.932 1.845 -0.402; Si -2.067 1.022 -1.573; C -2.654 2.025 -3.051; C -0.928 -0.353 -2.221; C -3.580 0.304 -0.737; H 1.156 2.486 -0.141; H 0.765 1.899 -1.820; H -1.276 2.390 0.484; H -1.804 2.498 -3.568; H -3.341 2.826 -2.732; H -3.188 1.393 -3.780; H 0.070 -0.666 -1.708; H -1.473 -1.290 -2.392; H -0.472 -0.019 -3.167; H -4.208 -0.240 -1.461; H -4.197 1.109 -0.305; H -3.299 -0.386 0.072"}}, {"species": "IrCp(vtms)⁺", "spin": "doublet", "⟨S²⟩_in_ωB97M-V": 0.75, "starts_relaxed": {"by the learned potential": 36, "by DFT": 3}, "in_ωB97X-D3(BJ)": {"parts": [{"part": "Ir", "count": 1, "Hirshfeld_charge_e": 0.27, "Hirshfeld_spin": 0.46}, {"part": "Cp", "count": 1, "distances_Å": {"Ir–C": [2.12, 2.182, 2.188, 2.226, 2.238]}, "Hirshfeld_charge_e": 0.36, "Hirshfeld_spin": 0.23}, {"part": "vtms", "count": 1, "distances_Å": {"Ir–C": [2.153, 2.173]}, "Hirshfeld_charge_e": 0.37, "Hirshfeld_spin": 0.31}], "angles_degrees": {"Cp–Ir–vtms": [136]}, "zero_point_energy_eV": 6.593, "atoms_Å": "Ir 0.000 0.000 0.000; C -0.404 -1.808 1.257; C -0.656 -0.614 1.995; C 0.572 0.144 2.037; C 1.590 -0.618 1.360; C 0.974 -1.807 0.862; H -1.133 -2.583 1.022; H -1.605 -0.318 2.440; H 0.719 1.095 2.548; H 2.635 -0.332 1.241; H 1.467 -2.583 0.276; C 0.415 2.029 -0.658; C -0.945 1.911 -0.304; Si -2.089 1.023 -1.485; C -2.590 2.044 -2.953; C -0.869 -0.323 -2.166; C -3.553 0.271 -0.628; H 1.104 2.606 -0.033; H 0.736 1.923 -1.702; H -1.294 2.377 0.623; H -1.722 2.531 -3.423; H -3.296 2.830 -2.644; H -3.090 1.418 -3.710; H 0.127 -0.725 -1.758; H -1.420 -1.240 -2.414; H -0.490 0.139 -3.091; H -4.161 -0.306 -1.342; H -4.198 1.063 -0.216; H -3.264 -0.398 0.195"}}, {"species": "IrCp(vtms)⁻", "spin": "doublet", "⟨S²⟩_in_ωB97M-V": 0.75, "starts_relaxed": {"by the learned potential": 32, "by DFT": 3}, "in_ωB97X-D3(BJ)": {"parts": [{"part": "Ir", "count": 1, "Hirshfeld_charge_e": 0.02, "Hirshfeld_spin": 0.73}, {"part": "Cp", "count": 1, "distances_Å": {"Ir–C": [2.255, 2.258, 2.258, 2.264, 2.27]}, "Hirshfeld_charge_e": -0.44, "Hirshfeld_spin": 0.19}, {"part": "vtms", "count": 1, "distances_Å": {"Ir–C": [2.071, 2.083]}, "Hirshfeld_charge_e": -0.59, "Hirshfeld_spin": 0.08}], "angles_degrees": {"Cp–Ir–vtms": [171]}, "zero_point_energy_eV": 6.448, "atoms_Å": "Ir 0.000 0.000 0.000; C 0.087 0.846 2.092; C -0.673 1.742 1.269; C -1.833 1.031 0.814; C -1.798 -0.296 1.354; C -0.606 -0.408 2.142; H 1.018 1.082 2.608; H -0.433 2.784 1.057; H -2.618 1.437 0.174; H -2.556 -1.067 1.218; H -0.291 -1.289 2.704; C 1.554 -0.027 -1.370; C 0.855 -1.331 -1.354; Si 1.483 -2.777 -0.433; C 2.479 -3.974 -1.532; C 2.650 -2.310 0.970; C 0.069 -3.815 0.263; H 1.449 0.592 -2.275; H 2.579 0.035 -0.970; H 0.219 -1.573 -2.222; H 1.860 -4.339 -2.370; H 2.843 -4.853 -0.971; H 3.353 -3.459 -1.966; H 3.507 -1.734 0.584; H 3.042 -3.212 1.472; H 2.130 -1.680 1.707; H -0.512 -3.221 0.984; H 0.437 -4.731 0.757; H -0.615 -4.115 -0.549"}}], "run_times": ["ωB97X-D3(BJ) relaxations of a neutral species, with its vibrations, and its single points in four functionals and with spin–orbit coupling, and its ions at that structure, its Hartree–Fock orbitals and its dipole in small fields, in PySCF (29 atoms): 2,878 s on 16 vCPUs (AMD EPYC).", "search over the ions' shapes, conformers and spins, with the learned potential OrbMol-v2, 5 runs (10 to 29 atoms): 28 to 327 s each on 4 vCPUs (AMD EPYC).", "ωB97X-D3(BJ) relaxations of a cation, with its vibrations, and its single points in four functionals and with spin–orbit coupling, in PySCF (29 atoms): 2,582 s on 16 vCPUs (AMD EPYC).", "ωB97X-D3(BJ) relaxations of an anion, with its vibrations, and its single points in four functionals and with spin–orbit coupling, in PySCF (29 atoms): 3,687 s on 16 vCPUs (Intel Xeon).", "search over shapes, conformers and spins, with the learned potential OrbMol-v2 (19 atoms): 84 s on 4 vCPUs (AMD EPYC).", "ωB97X-D3(BJ) relaxations of a neutral species, with its vibrations, and its single points in four functionals and with spin–orbit coupling, and its ions at that structure, its Hartree–Fock orbitals and its dipole in small fields, in PySCF, 3 runs (11 to 19 atoms): 507 to 2,102 s each on 8 vCPUs (AMD EPYC, Intel Xeon).", "ωB97X-D3(BJ) relaxations of a cation, with its vibrations, and its single points in four functionals and with spin–orbit coupling, in PySCF, 3 runs (11 to 19 atoms): 427 to 1,025 s each on 8 vCPUs (AMD EPYC, Intel Xeon).", "ωB97X-D3(BJ) relaxations of an anion, with its vibrations, and its single points in four functionals and with spin–orbit coupling, in PySCF, 2 runs (11 to 19 atoms): 1,280 to 2,354 s each on 8 vCPUs (AMD EPYC).", "ωB97X-D3(BJ) relaxations of a neutral species, with its vibrations, and its single points in four functionals and with spin–orbit coupling, and its ions at that structure, its Hartree–Fock orbitals and its dipole in small fields, in PySCF (10 atoms): 519 s on 4 vCPUs (AMD EPYC).", "ωB97X-D3(BJ) relaxations of a cation, with its vibrations, and its single points in four functionals and with spin–orbit coupling, in PySCF (10 atoms): 537 s on 4 vCPUs (AMD EPYC).", "ωB97X-D3(BJ) relaxations of an anion, with its vibrations, and its single points in four functionals and with spin–orbit coupling, in PySCF (10 atoms): 441 s on 4 vCPUs (AMD EPYC).", "ωB97X-D3(BJ) relaxations of an anion, in PySCF (18 atoms): 244 s on 8 vCPUs (AMD EPYC)."]}